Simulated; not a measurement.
{"material": "amorphous Zn₆₉W₁₇Ga₁₄ oxide", "nominal_atomic_percent": {"Ga": 5.81, "O": 58.51, "W": 7.05, "Zn": 28.63}, "how_its_cells_were_made": "The learned potential PET-MAD-S 1.6 cooled 6 melts of about 101 atoms (starting temperature 2200 to 2500 K) at 47 to 56 K/ps, with its pressure corrected to DFT's, to 45% of their starting temperature, and then to 300 K in a few ps. VASP, in r²SCAN+rVV10 without spin, then relaxed each glass's atoms and volume at 0 K. Springs kept the hot anions from pairing. So fast a quench leaves more disorder than a real glass has, and the composition may really crystallise or unmix.", "cells": 6, "density": {"method": "The volume that VASP's r²SCAN+rVV10 gave after the learned potential's quench.", "known_error": "It was 4% from the measured density (root mean square) in 45 oxide glasses and dense films.", "g_per_cm3": 5.88}, "thermal_conductivity": {"method": "Calculated by the harmonic theory of Allen and Feldman, in r²SCAN+rVV10 without spin, by our plane-wave PAW DFT code. That relaxed each cell's atoms again at its volume, to 0.003 eV/Å, and found its force constants by perturbation theory, at 500 eV and Γ. They were interpolated to 4×4×4 wavevectors, with the long-ranged forces of the Born charges. A mode's diffusivity sums its couplings to the others by the heat flux, and we gave that sum's delta function a Gaussian's standard deviation of 0.93 to 0.98 meV, which is four spacings of the lower half of the modes. The modes have Bose–Einstein statistics, and the structure is frozen at every temperature. Anharmonicity, the long free paths of sound waves, any electrons' heat and a film's interfaces are left out.", "known_error": "It usually reads low, and it failed its check on films. For about 55 bulk oxide glasses at room temperature, it gave a median 0.8 of the measured value, and 0.65 to 1.1 for eight in ten. About a quarter of those were measured as diffusivities, which we multiplied by our own heat capacities. For 19 oxide and nitride films the median was 0.8 too, but that range was 0.5 to 1.6, and it predicted the changes between one laboratory's films no better than assuming none. In–Zn and In–Ga–Zn oxides read 0.45 to 0.75, and no oxide of Hf or Zr could be checked. Other temperatures are nearly unchecked, and the cold values can be much lower still, as Si₃N₄'s was at 100 K.", "numerical_tests": "In tests on three to fourteen oxide cells each, other k-points, a higher cutoff or HSE06 moved the value at 300 K by under 2%. Twice the atoms moved Al₂O₃'s by 2%, and SiO₂'s by −1 ± 8%. VASP's force constants, with our own sum, agreed within 3% in two cells.", "at_300_k_w_per_m_k": 0.641, "its_standard_error_over_the_cells": 0.01, "by_cell_at_300_k_w_per_m_k": {"1": 0.627, "2": 0.601, "3": 0.631, "4": 0.623, "5": 0.694, "6": 0.667}, "thermal_diffusivity_at_300_k_mm2_per_s": 0.254, "by_temperature_w_per_m_k": {"100 K": 0.392, "150 K": 0.496, "200 K": 0.563, "250 K": 0.609, "300 K": 0.641, "400 K": 0.68, "500 K": 0.703, "600 K": 0.716}}, "minimum_thermal_conductivity": {"method": "Cahill and Pohl's formula, for comparison, with the speeds of sound from Voigt's averages of VASP's r²SCAN+rVV10 elastic constants. For those a learned potential proposed how the ions follow a strain.", "known_error": "For about 75 oxides and nitrides, the value at 300 K was a median 1.0 times the measured one, and 0.7 to 1.6 for eight in ten. Such cells' Young's moduli average about a fifth under the measured ones, so the speeds are probably a tenth low.", "longitudinal_and_transverse_speeds_km_per_s": [4.31, 2.14], "at_300_k_w_per_m_k": 0.81, "at_high_temperature_w_per_m_k": 0.88}, "thermodynamics": {"method": "Our harmonic sums over the same r²SCAN+rVV10 modes of our DFT code, at constant volume.", "known_error": "They weren't checked against measurements. They leave out anharmonicity, expansion, the glass transition and the configurational entropy.", "heat_capacity_j_per_g_k": {"100 K": 0.207, "150 K": 0.289, "200 K": 0.35, "250 K": 0.395, "300 K": 0.428, "400 K": 0.472, "500 K": 0.497, "600 K": 0.513}, "vibrational_entropy_at_300_k_j_per_k_and_mole_of_atoms": 22.8, "zero_point_energy_mev_per_atom": 64.3}, "vibrations": {"method": "Our sums over the same harmonic r²SCAN+rVV10 modes and Allen–Feldman diffusivities of our DFT code, with the cells pooled. A participation ratio is 1 where all atoms share a mode's energy equally.", "known_error": "They weren't checked against measurements. In four cells of various glasses, VASP's wavenumbers agreed within about 5 cm⁻¹ (root mean square). So small a cell describes the lowest band poorly, and overstates a localised mode's participation ratio.", "columns": ["per cent of the modes", "their mean diffusivity in mm²/s", "per cent of the conductivity at 300 K", "their mean participation ratio at Γ", "per cent of the infrared intensity at Γ, by the Born charges of every cell"], "by_wavenumber_per_cm": {"0 to 100": [13.9, 0.416, 29.1, 0.29, 1.3], "100 to 200": [22.4, 0.306, 33.5, 0.37, 5.5], "200 to 300": [15.2, 0.22, 15.1, 0.37, 8.9], "300 to 400": [12.6, 0.174, 8.9, 0.28, 15.9], "400 to 500": [10.1, 0.161, 5.7, 0.18, 17.6], "500 to 600": [8.7, 0.142, 3.6, 0.13, 14.7], "600 to 700": [7.0, 0.126, 2.1, 0.1, 13.8], "700 to 800": [4.6, 0.144, 1.3, 0.09, 9.8], "800 to 900": [3.3, 0.124, 0.6, 0.07, 9.4], "900 to 1000": [2.2, 0.025, 0.1, 0.04, 2.9], "1000 to 1100": [0.1, 0.008, 0.0, 0.01, 0.1]}}, "dielectric_response": {"method": "Perturbation theory in r²SCAN+rVV10 by our DFT code, on a shifted 2×2×2 mesh, with the ions' part from the harmonic modes at Γ. One soft mode can dominate that part in a cell, so these are medians over every cell.", "known_error": "These weren't themselves checked against measurements. In 356 oxide cells both constants were a median 2% above those of a method in VASP, whose static constant erred by about 25% against measured oxides. That one was 1.6 to 1.8 times too high for five of nine films with much La or Zr, and only 0.4 to 0.6 of the four highest measured constants, those of Nb₂O₅, SrTa₂O₆, LaLuO₃ and a bismuth borate.", "electronic_dielectric_constant": 3.91, "static_dielectric_constant": 12.7, "mean_born_charges_e": {"Ga": 2.91, "O": -1.97, "W": 5.09, "Zn": 2.19}}, "run_times": ["r²SCAN+rVV10 relaxation, perturbation theory with a field and Allen–Feldman sums in our DFT code, 6 runs (99 to 101 atoms): 498 to 734 s each on 16 vCPUs (AMD EPYC, Intel Xeon)."]}